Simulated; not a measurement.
{"formula": "Ti2ZnGa3", "space_group": "Cmmm", "property": "surface energy and work function", "of": {"face": "(0 0 1)", "terminations": ["ZnGa2, with Ti2Ga at 1.98 Å beneath it as cut", "Ti2Ga, with ZnGa2 at 1.98 Å beneath it as cut"]}, "method": {"name": "r²SCAN on a slab", "program": "dft", "known_error": "In our r²SCAN tests, work functions were 0.2 eV too low on average and up to 0.7 (37 faces of 16 crystals), and five elements' mean surface energies within 21% of measurement; compounds' are untested."}, "notes": ["The surface stress is rough: in our test on one face of a metal, it went from 0.8 to 1.9 N/m with the mesh and the thickness.", "The cut breaks 26.2 Ti–Ga (2.75 to 2.85 Å), 8.7 Ga–Ga (2.88 Å), 8.7 Ti–Zn (2.75 Å) and 8.7 Zn–Ga (2.74 Å) bonds per nm², for the two new faces together.", "The slab's two sides differ, so its energy and stress are their means, and any pair of numbers is in the order of the terminations.", "The slab is bare and stoichiometric. A learned potential (PET-OMat) chose its cut and starting positions, from which r²SCAN relaxed it, with its middle held. A reconstruction may have been missed, and no other thickness was tried."], "values": {"mean_surface_energy_J_per_m2": 1.88, "work_function_eV": [4.25, 4.36], "mean_tensile_surface_stress_averaged_over_directions_N_per_m": 1.8, "outer_atoms_move_out_from_slab_middle_A": [{"Zn": 0.12, "Ga": -0.08}, {"Ti": -0.07, "Ga": 0.15}]}, "structure": {"cell": {"a": 3.792, "b": 12.101, "c": 3.967}, "sites": [["Ti", "4i", 0, 0.3421, 0], ["Zn", "2c", 0.5, 0, 0.5], ["Ga", "2a", 0, 0, 0], ["Ga", "4j", 0, 0.1731, 0.5]], "relaxed_in": "r²SCAN", "starting_structure": "a calculated one from the Alexandria database", "slab": {"atoms": 24, "thickness_A": 15.9, "surface_cell": {"a": 3.79, "b": 6.34, "gamma": 107.4}}}, "ground_state": {"method": "r²SCAN", "program": "dft", "energy_above_hull_meV_per_atom": 0, "magnetic_order": "none"}, "notes_on_the_results": {"notes": ["Another cut of this face gives 1.86 J/m²."]}, "run_times": {"this_property": ["The learned potential PET-OMat, first guess at the structure, which DFT may not use (6 atoms): 12 s on 4 vCPUs (AMD EPYC).", "The learned potential PET-OMat, screening and relaxations of candidate slabs, 3 runs (at most 112 atoms): from 24 s (1 face) to 2.9 min (14 faces) on 16 vCPUs, summing to 3.9 min.", "r²SCAN relaxation in a fixed cell (30 atoms, 35 k-points, cell with vacuum, 5 steps): 4 s on one H100 GPU.", "r²SCAN relaxation in a fixed cell, 3 runs (cell with vacuum): from 15 s (18 atoms, 100 k-points, 4 steps) to 47 s (24 atoms, 60 k-points, 5 steps) on 16 vCPUs (AMD EPYC), summing to 1.7 min.", "r²SCAN single point, 3 runs: from 25 s (6 atoms, 2,310 k-points) to 2.1 min (30 atoms, 80 k-points, cell with vacuum) on 4 vCPUs, summing to 4.0 min.", "r²SCAN single point, 5 runs: from 15 s (6 atoms, 2,295 k-points) to 58 s (24 atoms, 135 k-points, cell with vacuum) on 16 vCPUs (AMD EPYC), summing to 2.6 min.", "Together these used 2.5 vCPU-hours and 4 s of an H100.", "These runs were for 4 cuts of its faces together."]}}